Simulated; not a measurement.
{"series": "one dangling bond's passivants (at H168, a dangling bond on Si, backed by three N) in a stack of Si₃N₄ on GaN(1-100), by the passivant", "what_changes": "the passivant", "about": "These values are gathered from the members' own records, and the series may have further members that aren't given here. A pair of members is compared in the methods that have both. The methods disagree on it if two put it in opposite orders, each by more than any stated margin, and it's otherwise too close to tell if one is within that margin. Signs are counted likewise. A percentage is null where the mean size is within the margin. Agreement between methods doesn't show that they're right.", "quantities": [{"quantity": "the binding energy against the free atoms or radicals, in eV, with the Fermi level at mid-gap in GaN", "methods_and_checks": ["Plane-wave PAW DFT, with waves that fade out about a cutoff of 510 eV and end at 561, the one k-point (¼, ¼, ¼) and 0.01 eV of Gaussian smearing. The meta-GGA r²SCAN and the screened hybrid HSE06 each relaxed all the atoms, at a fixed lattice. The learned potential PET-MAD proposed the forms. Each defect is in its lowest held charge, and a group such as OH is whole unless a note says otherwise. A layer's band edges are calculated apart, in the same functional on a k-mesh, and lined up by the potential at its inner atoms. They are the bulk material's, and lack a thin layer's confinement, though a monolayer's are those of the lone sheet. A crystal's have r²SCAN's shift from spin–orbit coupling, which nothing else has, and a glass's lie in the tails of its bands. Against 10 measured activation energies of H₂'s reaction with dangling bonds and of the H's loss, with zero-point terms, HSE06 was 0.35 eV off on average (16% of their size). That missed our marks, but beat predicting no change between like cases. The others' mean misses were: HISS 0.36 eV (17%), r²SCAN 0.39 eV (18%). At the Si and Ge of a channel, its barriers counted from H₂ in the gas were on average 0.33 eV too low (21%), and its energies to free an H atom 0.48 eV too high (18%). Some of the measured barriers count from H₂ dissolved in the oxide, which could move that first error by 0.1 eV (6%) either way. Those are all in Si, SiGe, SiC or SiO₂, and no other material's, passivant's or step's energy was checked. r²SCAN's anharmonic X–H stretches were on average 2.6% from 12 measured ones, some of them on free surfaces. That failed our check, as it did no better between like cases than predicting no change. Against 10 measured levels of dangling bonds at Si and SiC under SiO₂, HSE06 was 0.58 eV off on average (28% of the gap). That failed our check, as it did no better between like cases than predicting no change. On Si its +1/0 levels were on average 0.31 eV too low (28%), and its 0/−1 levels 0.13 eV too high (12%). On SiC those of a C adatom over a second-layer C, which may not be the measured centre, were 2.01 eV too high (62%). On the hollow site, which was tried afterwards, its +1/0 level was 0.43 eV too low (13%), and its 0/−1 level 0.92 eV too high (28%). Against 46 measured levels of main-group defects in bulk crystals, placed in the middle of such stacks' channels, HSE06 gave a value for 43, and was 0.13 eV off on average (7% of the gap). That missed our marks, but beat predicting no change between like cases. Against 24 measured levels of transition metals placed likewise, HSE06 was 0.18 eV off on average (13% of the gap). That passed our check. Against 9 measured levels in insulators, which are less surely assigned, HSE06 gave a value for 7, and was 0.54 eV off on average (8% of the insulator's calculated gap), mostly too low. That missed our marks, but beat predicting no change between like cases. Against 36 measured valence offsets at insulators, HSE06 was 0.73 eV off on average (36% of their size), mostly too low. That missed our marks, but beat predicting no change between like cases. HSE06's isotropic hyperfine couplings were a median of 22% from 9 measured ones. That missed our marks, but beat predicting no change between like cases. At the nitride's K centre (a dangling bond on Si with three N behind it), HSE06 had the neutral's spin on that Si, as measured, at 6 of 6 sites, and the measured negative U at 2 of 6 sites (with no value at 1). The mean of its two levels was 1.22 eV too low (27% of the gap). This is no independent check. "], "members": [{"member": "F", "note": "At mid-gap HSE06 has the charge +1 when bare, and 0 with the passivant. The stack was built round an H atom at this site, so a larger passivant may have less room than one that was there as the insulator grew.", "HSE06": 4.18, "HISS": 4.54, "r²SCAN": 4.64}, {"member": "H", "note": "At mid-gap HSE06 has the charge +1 when bare, and 0 with the passivant. At the valence edge and mid-gap the capped site is only metastable, as HSE06 puts it 5.43 and 2.22 eV over the bare defect and a separate proton. The energies given are the capped site's, and no form with the H as a proton beside the bare defect is counted.", "HSE06": 1.77, "HISS": 2.03, "r²SCAN": 2.07}], "agreement": {"margin": 0.05, "all methods": {"on_each_member's_sign": {"agree": 2, "disagree": 0}, "on_each_pair's_order": {"agree": 1, "disagree": 0}}, "HISS against HSE06": {"on_each_member's_sign": {"agree": 2, "disagree": 0}, "on_each_pair's_order": {"agree": 1, "disagree": 0}, "mean_difference": 0.31, "mean_absolute_difference_as_percent_of_the_mean_size": 10.4, "mean_absolute_difference_in_changes_between_members_as_percent_of_their_mean_size": 4.1}, "r²SCAN against HSE06": {"on_each_member's_sign": {"agree": 2, "disagree": 0}, "on_each_pair's_order": {"agree": 1, "disagree": 0}, "mean_difference": 0.38, "mean_absolute_difference_as_percent_of_the_mean_size": 12.8, "mean_absolute_difference_in_changes_between_members_as_percent_of_their_mean_size": 6.6}}}, {"quantity": "the energy that passivation takes up, in eV, with atoms exchanged with their elements and the Fermi level at mid-gap in GaN", "methods_and_checks": ["Plane-wave PAW DFT, with waves that fade out about a cutoff of 510 eV and end at 561, the one k-point (¼, ¼, ¼) and 0.01 eV of Gaussian smearing. The meta-GGA r²SCAN and the screened hybrid HSE06 each relaxed all the atoms, at a fixed lattice. The learned potential PET-MAD proposed the forms. Each defect is in its lowest held charge, and a group such as OH is whole unless a note says otherwise. A layer's band edges are calculated apart, in the same functional on a k-mesh, and lined up by the potential at its inner atoms. They are the bulk material's, and lack a thin layer's confinement, though a monolayer's are those of the lone sheet. A crystal's have r²SCAN's shift from spin–orbit coupling, which nothing else has, and a glass's lie in the tails of its bands. Against 10 measured activation energies of H₂'s reaction with dangling bonds and of the H's loss, with zero-point terms, HSE06 was 0.35 eV off on average (16% of their size). That missed our marks, but beat predicting no change between like cases. The others' mean misses were: HISS 0.36 eV (17%), r²SCAN 0.39 eV (18%). At the Si and Ge of a channel, its barriers counted from H₂ in the gas were on average 0.33 eV too low (21%), and its energies to free an H atom 0.48 eV too high (18%). Some of the measured barriers count from H₂ dissolved in the oxide, which could move that first error by 0.1 eV (6%) either way. Those are all in Si, SiGe, SiC or SiO₂, and no other material's, passivant's or step's energy was checked. r²SCAN's anharmonic X–H stretches were on average 2.6% from 12 measured ones, some of them on free surfaces. That failed our check, as it did no better between like cases than predicting no change. Against 10 measured levels of dangling bonds at Si and SiC under SiO₂, HSE06 was 0.58 eV off on average (28% of the gap). That failed our check, as it did no better between like cases than predicting no change. On Si its +1/0 levels were on average 0.31 eV too low (28%), and its 0/−1 levels 0.13 eV too high (12%). On SiC those of a C adatom over a second-layer C, which may not be the measured centre, were 2.01 eV too high (62%). On the hollow site, which was tried afterwards, its +1/0 level was 0.43 eV too low (13%), and its 0/−1 level 0.92 eV too high (28%). Against 46 measured levels of main-group defects in bulk crystals, placed in the middle of such stacks' channels, HSE06 gave a value for 43, and was 0.13 eV off on average (7% of the gap). That missed our marks, but beat predicting no change between like cases. Against 24 measured levels of transition metals placed likewise, HSE06 was 0.18 eV off on average (13% of the gap). That passed our check. Against 9 measured levels in insulators, which are less surely assigned, HSE06 gave a value for 7, and was 0.54 eV off on average (8% of the insulator's calculated gap), mostly too low. That missed our marks, but beat predicting no change between like cases. Against 36 measured valence offsets at insulators, HSE06 was 0.73 eV off on average (36% of their size), mostly too low. That missed our marks, but beat predicting no change between like cases. HSE06's isotropic hyperfine couplings were a median of 22% from 9 measured ones. That missed our marks, but beat predicting no change between like cases. At the nitride's K centre (a dangling bond on Si with three N behind it), HSE06 had the neutral's spin on that Si, as measured, at 6 of 6 sites, and the measured negative U at 2 of 6 sites (with no value at 1). The mean of its two levels was 1.22 eV too low (27% of the gap). This is no independent check. "], "members": [{"member": "F", "note": "At mid-gap HSE06 has the charge +1 when bare, and 0 with the passivant. The stack was built round an H atom at this site, so a larger passivant may have less room than one that was there as the insulator grew.", "HSE06": -3.4, "HISS": -3.89, "r²SCAN": -3.79}, {"member": "H", "note": "At mid-gap HSE06 has the charge +1 when bare, and 0 with the passivant. At the valence edge and mid-gap the capped site is only metastable, as HSE06 puts it 5.43 and 2.22 eV over the bare defect and a separate proton. The energies given are the capped site's, and no form with the H as a proton beside the bare defect is counted.", "HSE06": 0.5, "HISS": 0.23, "r²SCAN": 0.27}], "agreement": {"margin": 0.05, "all methods": {"on_each_member's_sign": {"agree": 2, "disagree": 0}, "on_each_pair's_order": {"agree": 1, "disagree": 0}}, "HISS against HSE06": {"on_each_member's_sign": {"agree": 2, "disagree": 0}, "on_each_pair's_order": {"agree": 1, "disagree": 0}, "mean_difference": -0.38, "mean_absolute_difference_as_percent_of_the_mean_size": 19.5, "mean_absolute_difference_in_changes_between_members_as_percent_of_their_mean_size": 5.6}, "r²SCAN against HSE06": {"on_each_member's_sign": {"agree": 2, "disagree": 0}, "on_each_pair's_order": {"agree": 1, "disagree": 0}, "mean_difference": -0.31, "mean_absolute_difference_as_percent_of_the_mean_size": 15.9, "mean_absolute_difference_in_changes_between_members_as_percent_of_their_mean_size": 4.1}}}]}